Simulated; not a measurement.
{"formula": "CaSe", "space_group": "Fm-3m", "property": "the elastic constants, and the bulk, shear and Young's moduli", "method": {"name": "small strains, starting from the crystal as relaxed in r²SCAN", "program": "VASP 6.6.1", "run_in": "r²SCAN", "as_run": ["VASP strained the relaxed crystal, in r²SCAN."], "in_general": "The cell is strained slightly along each independent direction, its atoms are relaxed, and the elastic constants are read from the stresses, in the ground state's own method and magnetic order. The moduli are Hill's means for a dense polycrystal at 0 K. They say how a perfect crystal gives at first, and nothing of when it yields or breaks. Our DFT code, VASP or ABINIT gives the forces and stresses, and our own scripts fit the constants to them. Outside our DFT code they also relax the atoms, and they correct VASP's stress for its cutoff."}, "notes": ["VASP strained the relaxed crystal, in r²SCAN."], "values": {"bulk_modulus_in_GPa": 52, "shear_modulus_in_GPa": 36, "Young's_modulus_in_GPa": 88}, "structure": {"cell": {"a": 5.932}, "sites": [["Ca", "4a", 0, 0, 0], ["Se", "4b", 0.5, 0.5, 0.5]], "relaxed_in": "r²SCAN", "starting_structure": "a measured one from the Crystallography Open Database"}, "notes_on_the_results": {"notes": ["Elastic constants in GPa (atoms relaxed under strains of about 1%): C₁₁ = 116, C₁₂ = 20.1, C₄₄ = 29.9.", "A polycrystal, by Hill's mean: bulk modulus 52.2 GPa, shear modulus 36.2 GPa, Young's modulus 88.2 GPa, Poisson's ratio 0.22."]}, "run_times": {"this_calculation": ["The learned potential PET-OMat, finite-difference Hessian to precondition DFT's relaxation, 2 runs (2 atoms): 1 s each on 4 vCPUs (AMD EPYC).", "VASP, r²SCAN relaxation in a fixed cell for the elastic constants, 2 runs (2 atoms, 7×7×7 k-mesh, 1 step): 22 s each on 4 vCPUs (AMD EPYC).", "Together these used 3.1 vCPU-minutes."]}}